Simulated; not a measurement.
{"formula": "K2SrCdSb2", "space_group": "Pmc2_1", "property": "Pockels effect", "method": {"name": "r²SCAN perturbation theory for χ⁽²⁾, the Raman tensors and the Born charges, and r²SCAN+rVV10 finite displacements for the vibrations at Γ, in a clamped cell at 0 K and at low optical frequency", "program": "The DFT code, with our own scripts for combining those by Veithen, Gonze and Ghosez's formula", "known_error": "In our tests on three crystals whose gaps in r²SCAN are under 1.5 eV, CdSe's r was 0.9 times the measured one, GaAs's 1.4 times, and CuCl's had the wrong sign."}, "notes": ["r is in Voigt's notation, with x, y and z along a, b and c. Symmetry gives the entries that aren't listed, and all change sign in the inverted crystal.", "Each largest value is over all polarisations of the light and directions of the field. The field's sense, which isn't given, is the one that makes r positive, and its parts' signs follow that.", "A field E changes the refractive index n by −n³rE/2.", "A direction in square brackets is a lattice vector's.", "The values leave out spin–orbit coupling.", "The remaining notes are on the crystal's structure and ground state.", "Without spin–orbit coupling, a narrow gap in r²SCAN+rVV10 of a compound of Sb, Te, Hg or Tl can be too wide as well as too narrow.", "With spin–orbit coupling a gap in r²SCAN+rVV10 is usually too narrow, so it needn't be nearer the real one than the gap without."], "values": {"largest_r_pm_per_V": 3.05, "largest_n3r_pm_per_V": 60.0, "largest_n3r_over_the_permittivity_along_the_field_pm_per_V": 4.23, "of_the_largest_r": {"light_polarised": "along b", "field": "along c", "electrons_part_pm_per_V": 2.27, "ions_part_pm_per_V": 0.78, "clamped_permittivity_along_the_field": 15.9, "vibrations_that_give_most": [{"frequency_cm-1": 63, "part_pm_per_V": 0.47, "kinetic_energy": "50% on Cd, 24% on K, 14% on Sr and 12% on Sb"}, {"frequency_cm-1": 78, "part_pm_per_V": -0.41, "kinetic_energy": "68% on K, 13% on Sb and 13% on Cd"}, {"frequency_cm-1": 105, "part_pm_per_V": 0.39, "kinetic_energy": "63% on K and 27% on Sb"}]}, "of_the_largest_n3r": {"light_polarised": "at θ = 71° from z and φ = 90° from x", "field": "at θ = 26° from z and φ = 90° from x", "refractive_index": 2.729, "r_pm_per_V": 2.95, "electrons_part_pm_per_V": 1.96, "ions_part_pm_per_V": 1.0, "vibrations_that_give_most": [{"frequency_cm-1": 112, "part_pm_per_V": 0.46, "kinetic_energy": "49% on Sr and 45% on Sb"}, {"frequency_cm-1": 105, "part_pm_per_V": 0.36, "kinetic_energy": "63% on K and 27% on Sb"}]}, "of_the_largest_n3r_over_the_permittivity": {"light_polarised": "along [011]", "field": "at θ = 64° from z and φ = 90° from x", "refractive_index": 2.82, "r_pm_per_V": 2.55, "electrons_part_pm_per_V": 1.52, "ions_part_pm_per_V": 1.02, "clamped_permittivity_along_the_field": 13.5, "vibrations_that_give_most": [{"frequency_cm-1": 112, "part_pm_per_V": 0.46, "kinetic_energy": "49% on Sr and 45% on Sb"}, {"frequency_cm-1": 83, "part_pm_per_V": 0.21, "kinetic_energy": "39% on Cd, 37% on Sr and 20% on K"}]}, "r_pm_per_V": {"r23": 3.05, "r42": 2.12, "r51": -0.69, "r33": -0.66, "r13": 0.5}, "electrons_parts_pm_per_V": {"r23": 2.27, "r42": 1.8, "r51": -0.6, "r33": -3.63, "r13": -0.58}, "ions_parts_pm_per_V": {"r23": 0.78, "r42": 0.32, "r51": -0.09, "r33": 2.98, "r13": 1.09}, "refractive_indices_for_light_polarised": {"along a": 3.066, "along b": 2.698, "along c": 3.029}}, "structure": {"cell": {"a": 4.942, "b": 9.827, "c": 8.185}, "sites": [["K", "2a", 0, 0.1616, 0], ["K", "2b", 0.5, 0.0761, 0.3141], ["Sr", "2a", 0, 0.4544, 0.343], ["Cd", "2b", 0.5, 0.3241, 0.6884], ["Sb", "2a", 0, 0.1844, 0.5904], ["Sb", "2b", 0.5, 0.3898, 0.0576]], "relaxed_in": "r²SCAN+rVV10", "starting_structure": "a calculated one from the Materials Project"}, "ground_state": {"method": "r²SCAN+rVV10", "program": "dft", "energy_above_hull_meV_per_atom": 0, "magnetic_order": "none"}, "notes_on_the_results": {"notes": ["The electrons' response keeps r²SCAN's own gap, which is about 0.7 eV on its k-mesh, though a mesh can miss the band edges. The cell is clamped, as above its acoustic resonances, so the part that a piezoelectric strain adds is left out."]}, "run_times": {"this_property": ["r²SCAN DFPT Raman tensors and χ⁽²⁾ with their ground state (12 atoms, 45 k-points, 385-point k-mesh for the density and further k-points of its own for the field's response): 28 min on 16 vCPUs (Intel Xeon).", "r²SCAN+rVV10 finite-difference Γ-point phonons with their ground state (12 atoms, 108 k-points): 6.0 min on 16 vCPUs (Intel Xeon).", "r²SCAN DFPT permittivity and Born charges with their ground state (12 atoms, 108 k-points, further k-points of its own for the field's response): 3.7 min on 16 vCPUs (Intel Xeon).", "Together these used 10 vCPU-hours."]}}